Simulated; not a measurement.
{"formula": "Sc3Ir4Sn", "space_group": "R-3m", "property": "magnetic ground state among collinear orders", "method": {"name": "r²SCAN", "program": "dft", "known_error": "On metals with no moment on V to Ni or in an f shell in our tests, it told rightly whether a magnet has a net moment or is an antiferromagnet in 4 of 7, gave moments to 7 of 18 that have no magnetic order, and made weak magnets' moments several times too large."}, "notes": ["The moments are spins alone, and a site's is that within a sphere whose radius is about 0.4 of its atom's shortest bond.", "A label such as Ir1 counts that element's sites, in the structure's order.", "The values with spin–orbit coupling rest on a further run, with no atom moved and the spins started along c. All the others leave it out.", "The polarisation is averaged over about 0.1 eV."], "caution": "Some of these results are doubtful; see the notes after them.", "structure": {"cell": {"a": 4.542, "c": 22.372}, "sites": [["Sc", "3a", 0, 0, 0], ["Sc", "6c", 0, 0, 0.2491], ["Ir", "6c", 0, 0, 0.1233], ["Ir", "6c", 0, 0, 0.3742], ["Sn", "3b", 0, 0, 0.5]], "relaxed_in": "r²SCAN", "starting_structure": "a calculated one from the Alexandria database"}, "values": {"magnetic_order": "ferromagnetic", "kind_of_order_is_decided_in_this_method": false, "net_moment_μB_per_formula_unit": 0.92, "magnetisation_T": 0.08, "site_moments_μB": {"Ir1": 0.27, "Ir2": 0.25}, "spin_polarisation_at_fermi_level_percent": 46, "with_spin_orbit": {"sizes_of_spin_moments_μB": {"Ir": 0.22}, "net_spin_moment_μB_per_formula_unit": 0.77}, "without_it_on_the_same_k_points": {"sizes_of_spin_moments_μB": {"Ir": 0.24}, "net_spin_moment_μB_per_formula_unit": 0.84}, "list_of_orders": [{"order": "parallel spins", "energy_meV_per_magnetic_atom": 0}, {"order": "spins opposed in 1/3 of the Ir2–Ir2 pairs at 3.20 Å", "energy_meV_per_magnetic_atom": 7.1}, {"order": "no moments", "energy_meV_per_magnetic_atom": 10.0}]}, "ground_state": {"method": "r²SCAN", "program": "dft", "energy_above_hull_meV_per_atom": 48}, "notes_on_the_results": {"notes": ["By their coarse meshes of k-points, the list's energies can be several meV off.", "The magnetic order is undecided, since the lowest states are too close to rank with confidence. One of them has opposed spins and no net moment, and the values are for another. DFT often gives a metal weak moments that the real one lacks, so this one's may not be real.", "This is the lowest state found from 17 collinear starts. The list's distances and energies, per Ir, are from rougher runs with fewer k-points, on the structure to which parallel spins first relaxed. With the two compared states relaxed and with the full k-points, the best other state lies 1.5 meV per Ir higher.", "Parallel spins gain 6.2 meV per Ir by a distortion that changes the crystal's symmetry, to which an opposed order led, and the comparison allows for that.", "A distortion to a lower symmetry strains the crystal by up to 2.5%, which is averaged out in the structure that is given.", "It isn't a half-metal: the minority spin has a gap of 0.35 eV, but the Fermi level lies 0.15 eV above it.", "Spin–orbit coupling takes the ground state's density of states at the Fermi level from 0.29 to 0.35 per eV per atom."]}}